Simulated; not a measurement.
{"formula": "ScCm(BO3)2", "space_group": "R-3", "property": "magnetocrystalline anisotropy and orbital moments", "method": {"name": "r²SCAN with spin–orbit coupling, in the projected form, self-consistently", "program": "dft", "known_error": "On insulators with first-row d³ or high-spin d⁵ ions in our tests, it missed the measured anisotropy by up to 0.35 meV per magnetic atom. On eight of those in the DFT code, second variation missed by up to 0.13 meV, which was half of that crystal's measured value, and gave the wrong sign for one with a tiny anisotropy. r²SCAN has no unique form for spins that can tilt. On 60 random magnets with small cells, in the DFT code but with older PAW data and coarser k-meshes, the spin–orbit part in its multicollinear form, which we trust less, differed from the projected form's by a median of 21%, and had the other sign for 6."}, "notes": ["These values belong to the calculated collinear order, which may well not be the real one, and another order would have others.", "The anisotropy is for 0 K, and includes the dipolar energy.", "The remaining notes are on the crystal's structure and ground state.", "Nearly all the compounds of Cm from which the hull is built are copies of like elements' compounds, so a missing competing phase is likelier than usual.", "The gap in r²SCAN is typically 20 to 30% too narrow, by our tests.", "With spin–orbit coupling a gap in r²SCAN is usually too narrow, so it needn't be nearer the real one than the gap without.", "r²SCAN can choose the wrong magnetic order, or give one to a crystal that really has none."], "caution": "The crystal's structure or ground state is in some doubt; see the notes after the results.", "structure": {"cell": {"a": 4.936, "c": 16.248}, "sites": [["Sc", "3a", 0, 0, 0], ["Cm", "3b", 0, 0, 0.5], ["B", "6c", 0, 0, 0.2571], ["O", "18f", 0.0327, 0.2938, 0.7446]], "relaxed_in": "r²SCAN", "starting_structure": "a guess, made by putting other elements into another crystal's structure, with its cell estimated from like compounds, by learned potentials and a fit to DFT's volumes"}, "values": {"anisotropy_constant_MJ_per_m3": 0.3, "anisotropy_energy_meV_per_magnetic_atom": 0.21, "easy_axis": "c", "direction_is_clear_of_the_known_error": false}, "ground_state": {"method": "r²SCAN", "program": "dft", "energy_above_hull_meV_per_atom": 11, "magnetic_order": "ferromagnetic", "kind_of_order_is_decided_in_this_method": false}, "notes_on_the_results": {"notes": ["The anisotropy is from self-consistent runs with spin–orbit coupling, which is too strong in a 5f shell for second variation. In r²SCAN, without the coupling, the spin moments within atomic spheres are Cm 6.48 μB. Without spin–orbit coupling, and on a rough k-mesh, the gap is about 4.1 eV. With the coupling, the narrowest in the self-consistent runs is 3.56 eV.", "The easy axis comes out as c. Spins at right angles to it, along a, cost 0.211 meV per magnetic atom more, so K = 0.296 MJ/m³. K is less than semilocal functionals can miss by for half-filled f shells, so which direction is easier isn't settled.", "The half-filled 5f shell's orbital moment isn't found here, so no magnetisation, anisotropy field or hardness is given. None of our tests had such a shell.", "The dipolar part is summed over the spin density of the run without spin–orbit coupling. It leaves out each atom's field on itself, taking an atom to be all the points that lie nearest to it. With touching spheres as the atoms, it would be −0.037 meV per magnetic atom, in place of −0.036.", "In its projected form, r²SCAN sees the spin density only along the direction that is being tested, so a tilt of the spins away from that direction has no exchange field.", "The finest k-mesh has 245 points, with a smearing of 0.05 eV. The directions are compared by their free energies at that smearing. The PAW data and the cutoff, of 594 eV, are the defaults of the DFT code.", "The remaining notes are on the crystal's structure and ground state.", "The magnetic order is undecided, since the lowest states are too close to rank with confidence.", "The gap depends on the order: in r²SCAN and on the same k-points, another state, with opposed spins and no net moment, has a gap that is 0.12 eV wider."]}, "run_times": {"this_property": ["r²SCAN single point (10 atoms, 98 k-points, spin-polarised): 16 s on 8 vCPUs (Intel Xeon).", "NumPy and SciPy, dipolar sum over the spin density: 9 s on 8 vCPUs (Intel Xeon).", "r²SCAN single point with force-theorem magnetic anisotropy, continued from the converged state (10 atoms, 98 k-points, spin-polarised): 57 s on 8 vCPUs (Intel Xeon).", "r²SCAN+SOC single point, 4 runs (10 atoms, non-collinear): from 26 s (98 k-points) to 2.2 min (245 k-points) on 8 vCPUs (Intel Xeon), summing to 4.5 min.", "Together these used 47 vCPU-minutes."]}}